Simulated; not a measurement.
{"formula": "LiIn2NpBr6", "space_group": "P2_1/c", "property": "Bader charges", "method": {"name": "r²SCAN+U (U = 1 eV on Np), with Bader's analysis of the density", "program": "our DFT code", "known_error": "In our tests on over 100 crystals, our DFT code's and VASP's mean charges of an element differed by 0.01 e in the median, and by about 0.3 e at most, in perchlorates, where our DFT code's match a calculation with all the electrons."}, "notes": ["A Bader charge is not an oxidation state: in a salt it's usually smaller, and in an alloy it also counts how the atoms share the space.", "Our own script averages the atoms' charges, and gives any maximum of the density on a bond between two like atoms of a non-metal or metalloid to those atoms.", "The values leave out spin–orbit coupling.", "The remaining notes are on the crystal's structure and ground state.", "The ground state's moments on neptunium are the spins alone, without the orbital moments that spin–orbit coupling brings. The real moments on neptunium, and their order, may be quite different, or they may vanish.", "With spin–orbit coupling a gap in r²SCAN+U is usually too narrow, so it needn't be nearer the real one than the gap without.", "r²SCAN+U can choose the wrong magnetic order, or give one to a crystal that really has none."], "caution": "The crystal's structure or ground state is in some doubt; see the notes after the results.", "values": {"mean_charges_e": {"Li": 0.92, "In": 0.76, "Np": 1.99, "Br": -0.74}, "mean_basin_volumes_Å3": {"Li": 4.1, "In": 31.6, "Np": 21.9, "Br": 39.2}}, "structure": {"cell": {"a": 7.466, "b": 7.996, "c": 13.142, "beta": 124.13}, "sites": [["Li", "2a", 0, 0, 0], ["In", "4e", 0.2246, 0.0801, 0.749], ["Np", "2d", 0.5, 0, 0.5], ["Br", "4e", 0.135, 0.1997, 0.451], ["Br", "4e", 0.2626, 0.6906, 0.4552], ["Br", "4e", 0.3421, 0.023, 0.2421]], "relaxed_in": "r²SCAN+U (U = 1 eV on Np)", "starting_structure": "a calculated one from the Alexandria database"}, "ground_state": {"method": "r²SCAN+U", "program": "our DFT code", "energy_above_hull_meV_per_atom": 36, "magnetic_order": "ferromagnetic", "kind_of_order_is_decided_in_this_method": false}, "notes_on_the_results": {"notes": ["The remaining notes are on the crystal's structure and ground state.", "The magnetic order is undecided, since the lowest states are too close to rank with confidence. The spins lie 7.5 Å or more apart and hardly couple, so they would be paramagnetic at all but the lowest temperatures."]}, "run_times": {"this_property": ["Our DFT code, r²SCAN+U single point with Bader charges (20 atoms, 72 k-points, spin-polarised): 1.8 min on 16 vCPUs (Intel Xeon)."]}}